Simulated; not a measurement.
{"formula": "La5As4S", "space_group": "Immm", "property": "optical response and colour of a metal", "method": {"name": "r²SCAN+rVV10", "program": "dft", "known_error": "In our tests on 21 metals, its reflectance near 633 nm missed the measured one by 4 percentage points in the median, but by 19 to 28 in copper, TiN and AuAl₂, and in an earlier test by 38 in VN."}, "notes": ["The spectrum is that of independent particles, without local fields or spin–orbit coupling. The free electrons' damping isn't calculated, but taken as 0.1 eV. The transitions between bands are smeared by 0.1 eV, and their lifetimes, which would smooth peaks and dips, are left out.", "A reflectance is a flat surface's at normal incidence, and the colour is that of its mirror reflection in daylight. They and ε are means over polarisations. The film is free-standing and has that mean ε, and the sunlight is AM1.5G. The sphere is far smaller than the wavelength, and a value for a range is a mean over photon energy.", "r²SCAN+rVV10 misplaces the f levels of La, so the transitions from or to them are unreliable.", "The lowest plasmon is taken as the first energy at which ε₁ rises through zero with an ε₂ under 2, or under 5 if that zero is sharp. The strongest peak of energy loss can lie far higher."], "structure": {"cell": {"a": 4.33, "b": 6.116, "c": 21.602}, "sites": [["La", "2a", 0, 0, 0], ["La", "4i", 0, 0, 0.2004], ["La", "4i", 0, 0, 0.4001], ["As", "4j", 0.5, 0, 0.0986], ["As", "4j", 0.5, 0, 0.3021], ["S", "2d", 0.5, 0, 0.5]], "relaxed_in": "r²SCAN+rVV10", "starting_structure": "a calculated one from the Alexandria database"}, "values": {"unscreened_plasma_energy_of_free_electrons_eV": 2.98, "least_unscreened_plasma_energy_over_polarisations_eV": 2.86, "polarisation_of_plasmon_and_onset": "none, as they are those of the mean ε", "lowest_plasmon_eV": 0.94, "interband_onset_eV": null, "width_of_clear_window_above_plasmon_eV": 0.4, "reflectance_percent": {"450 nm": 30, "550 nm": 31, "633 nm": 33, "650 nm": 33}, "permittivity_at_633_nm": {"ε1": 9.1, "ε2": 7.4}, "interband_ε2": {"0.5 eV": 1.0, "0.75 eV": 0.37, "1 eV": 0.23, "1.25 eV": 0.58, "1.5 eV": 2.4, "2 eV": 7.4, "3 eV": 7.0, "5 eV": 7.2}, "colour_CIELAB": {"L*": 63, "a*": 2, "b*": 2, "C*": 2}, "sunlight_absorbed_by_an_opaque_piece_percent": 67, "daylight_through_a_10_nm_film_percent": 48, "width_of_hyperbolic_range_eV": 0.0, "absorption_of_a_small_sphere_in_water_um2_per_um3": {"400 to 700 nm": 10, "700 to 1350 nm": 3.1}, "mean_interband_ε2_from_800_to_2500_nm": 0.75}, "ground_state": {"method": "r²SCAN+rVV10", "program": "dft", "energy_above_hull_meV_per_atom": 4, "magnetic_order": "none"}, "notes_on_the_results": {"notes": ["The free electrons' plasma energy is 2.98 eV (3.0 along a, 3.1 along b and 2.9 along c). With the transitions between bands, the lowest plasmon lies at 0.94 eV, where the mean ε₁ rises through zero and ε₂, with the free electrons' part, is 1.3. By axis, the lowest plasmons are: 0.94 eV along a, 0.93 eV along b and 0.96 eV along c.", "Up to 8 eV, the mean ε₂ of the transitions between bands has local peaks of 7.3 at 2.1 eV, 10 at 4.3 eV and 9.4 at 6.3 eV. It is already over 1 at 0.3 eV, the lowest energy that is looked at, so no onset is given. But it falls under 1 higher up. Counting only energies below 5 eV, it stays there longest from 0.51 eV, and that stretch ends at 1.34 eV. It stays under 1 from the plasmon up to 1.34 eV, which is a clear window of 0.40 eV.", "Between 0.5 and 5 eV, a small sphere of it in water absorbs with its most prominent peak at 0.84 eV, where its cross-section for each volume is 47 μm² per μm³ and ε is −3.6 + 1.7i for the polarisation that absorbs most. The sphere's plasmon needs ε₁ near −3.5 and a small ε₂.", "From 6.30 eV to 6.37 eV, ε₁ is negative for one polarisation and positive for another. But to count as hyperbolic it has to be larger in size than ε₂ in both, and no such range is 0.05 eV wide. Within that stretch it comes nearest at 6.33 eV, where ε is 0.29 + 9.6i along a, 0.00 + 9.0i along b and −0.35 + 9.5i along c."]}, "run_times": {"this_property": ["r²SCAN+rVV10 single point with independent-particle optics (10 atoms, 240 k-points, 120-point k-mesh for the optics, 200 bands, k·p interpolation between the k-points): 49 s on 16 vCPUs (AMD EPYC)."]}}